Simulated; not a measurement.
{"formula": "Rb2Cu2PdBr6", "space_group": "C2/m", "property": "Bader charges", "method": {"name": "r²SCAN+rVV10, with Bader's analysis of the density", "program": "our DFT code", "known_error": "In our tests on over 100 crystals, our DFT code's and VASP's mean charges of an element differed by 0.01 e in the median, and by about 0.3 e at most, in perchlorates, where our DFT code's match a calculation with all the electrons."}, "notes": ["Sites are numbered by element in the order of the structure's list, and are given only where an element's atoms differ by 0.05 e or more.", "A Bader charge is not an oxidation state: in a salt it's usually smaller, and in an alloy it also counts how the atoms share the space.", "Our own script averages the atoms' charges, and gives any maximum of the density on a bond between two like atoms of a non-metal or metalloid to those atoms.", "The remaining notes are on the crystal's structure and ground state.", "r²SCAN binds monovalent Cu in halides too weakly against divalent Cu and the metal, by 0.3 to 0.5 eV for each Cu atom in our tests against measurement. So it makes the real CuCl, CuBr and CuI unstable, and halides with less Cu too stable.", "r²SCAN+rVV10 puts Cu's and Ag's filled d levels too high, so such a compound's gap is typically 1 to 2 eV too narrow, and can close."], "structure": {"cell": {"a": 14.346, "b": 7.2, "c": 6.079, "beta": 97.58}, "sites": [["Rb", "4i", 0.1993, 0, 0.7225], ["Cu", "4i", 0.4776, 0, 0.2737], ["Pd", "2a", 0, 0, 0], ["Br", "4i", 0.3144, 0, 0.2509], ["Br", "8j", 0.0758, 0.2375, 0.254]], "relaxed_in": "r²SCAN+rVV10", "starting_structure": "a calculated one from the Alexandria database"}, "values": {"mean_charges_e": {"Rb": 0.85, "Cu": 0.53, "Pd": 0.36, "Br": -0.52}, "charges_of_unlike_sites_e": {"Br1": -0.67, "Br2": -0.45}, "mean_basin_volumes_Å3": {"Rb": 28.4, "Cu": 14.9, "Pd": 21.1, "Br": 33.9}}, "ground_state": {"method": "r²SCAN+rVV10", "program": "our DFT code", "energy_above_hull_meV_per_atom": 16, "magnetic_order": "none"}, "run_times": {"this_property": ["Our DFT code, r²SCAN+rVV10 single point with Bader charges (11 atoms, 147 k-points): 19 s on 16 vCPUs (Intel Xeon)."]}}